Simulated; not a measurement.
{"material": "GaN with Er on 8.33% of the cation sites, stress-free", "series": ["GaN with 4 X on cation sites, in a cell of 48 formula units, stress-free: the element X changes", "GaN with n Er on cation sites, in a cell of 48 formula units, stress-free: the number n changes"], "method": "Plane-wave PAW DFT in our DFT code, with static nuclei, in a neutral periodic cell of 48 formula units, Ga44Er4N48. Structures were searched with the learned potential PET-MAD, which also proposed the steps, and relaxed on r²SCAN+rVV10's forces at the k-point (¼, ¼, ¼). Values in r²SCAN, PBEsol and LDA are each relaxed again in that functional, on its own lattice, and HSE06's are single points on the r²SCAN+rVV10 structures. Energies, gaps and charges are taken on four k-points that include Γ, after a search for lower electronic states, which also tries spin in the main method, and in the others if the gap is narrow. A gap is between the last filled and the first empty level there, a defect's included. The smooth cutoff is centred at 570 eV, or 510 eV in HSE06. The cell's size and c/a are free, and it keeps its hexagonal or cubic shape. The cations are in one fixed quasi-random arrangement. The 4f shell of Er is held in the core. Coordinations are Hoppe's effective ones, with their weighted bond lengths. The layered structure is the wurtzite's own cell, relaxed with each column's mean buckling held at zero, so it needn't be a minimum. Rock salt and zinc blende have a quasi-random arrangement of their own. Two cells' levels are lined up by the mean electrostatic potential at their N atoms. There is no vibrational, surface or interface energy.", "known_errors": ["The checks against measurements give mean differences, for r²SCAN+rVV10 unless another method is named. Our marks were set beforehand. A value's is in brackets, and changes between compositions or stresses have to be within 50% of their size, with 80% going the right way.", "The lattice constant a, against AlScN and GaScN films: 0.8% off on 13 values (mark 1%); the changes are 31% off; 9 of 9 go the right way. This met our marks.", "The ratio c/a, against AlScN, AlBN, GaScN and ZnMgO films: 0.9% off on 20 values (mark 1.5%); the changes are 33% off; 12 of 12 go the right way. This met our marks.", "The HSE06 gap, against AlScN, AlBN, AlYN and ZnMgO films: 12% off on 13 values (mark 10%); the changes are 39% off; 7 of 8 go the right way. This missed our marks.", "The dopant's share past which rock salt is lower than wurtzite, against where it first appears in films: 33% off on 4 values (mark 25%). This missed our marks. It's 49% against 35 to 40% in AlScN, 37% against 58% in ZnMgO, and 19% against 30% in AlCrN.", "Other dopants weren't checked, nor the effects of vacancies or strain.", "VASP's r²SCAN+rVV10 differs by 1% on 7 energies (of 339 meV per formula unit on average).", "In undoped crystals, on 33 energies (of 350 meV per formula unit on average), the differences from the RPA are 3% for r²SCAN+rVV10, 5% for r²SCAN, 9% for PBEsol, 6% for LDA and 4% for HSE06.", "A doped cell's stress-free phases are searched twice, the second time harder. So a lower form may remain.", "Another quasi-random arrangement of the dopants changed 36 energies between phases by 5% on average, and 27 meV per formula unit at most."], "energy_over_the_wurtzite_phase_meV_per_formula_unit": {"layered hexagonal (held flat)": {"r²SCAN+rVV10": 417.0, "r²SCAN": 423.6, "PBEsol": 393.6, "LDA": 408.3, "HSE06": 419.8, "methods_agree_on_the_sign": "yes"}, "rock salt": {"r²SCAN+rVV10": 750.0, "r²SCAN": 805.6, "PBEsol": 713.4, "LDA": 727.5, "HSE06": 817.1, "methods_agree_on_the_sign": "yes"}, "zinc blende": {"r²SCAN+rVV10": 24.8, "r²SCAN": 25.1, "PBEsol": 21.7, "LDA": 20.8, "HSE06": 30.4, "methods_agree_on_the_sign": "yes"}}, "lowest_of_these": {"r²SCAN+rVV10": "wurtzite", "r²SCAN": "wurtzite", "PBEsol": "wurtzite", "LDA": "wurtzite", "HSE06": "wurtzite"}, "changes": {"from": "GaN, stress-free", "the layered hexagonal (held flat) phase's energy over the wurtzite phase's, in meV per formula unit": {"r²SCAN+rVV10": -73.2, "r²SCAN": -71.8, "PBEsol": -74.5, "LDA": -78.7, "HSE06": -69.9, "methods_agree_on_the_sign": "yes"}, "the rock salt phase's energy over the wurtzite phase's, in meV per formula unit": {"r²SCAN+rVV10": -141.3, "r²SCAN": -141.5, "PBEsol": -147.1, "LDA": -153.1, "HSE06": -138.0, "methods_agree_on_the_sign": "yes"}, "the zinc blende phase's energy over the wurtzite phase's, in meV per formula unit": {"r²SCAN+rVV10": 11.1, "r²SCAN": 11.1, "PBEsol": 10.1, "LDA": 10.0, "HSE06": 11.5, "methods_agree_on_the_sign": "yes"}, "the wurtzite phase's gap, in eV": {"r²SCAN+rVV10": 0.0, "r²SCAN": 0.0, "PBEsol": 0.02, "LDA": 0.01, "HSE06": -0.03, "methods_agree_on_the_sign": "too close to tell"}, "the wurtzite phase's last filled and first empty levels, in eV": {"HSE06": [-0.22, -0.26]}}, "phases": {"wurtzite": {"search": "PET-MAD relaxed 51 starts, of which 51 kept this phase, and r²SCAN+rVV10 refined 2.", "r²SCAN+rVV10": {"a_A": 3.228, "c_A": 5.209, "c_over_a": 1.614, "mean_u": 0.3792, "least_and_most_buckling_of_a_column_A": [0.5, 0.68], "volume_per_cation_site_A3": 23.5, "by_element": {"Ga": {"coordination": 4.0, "bond_A": 1.951, "bader_charge_e": 1.66}, "Er": {"coordination": 4.0, "bond_A": 2.182, "bader_charge_e": 1.93}, "N": {"coordination": 3.9, "bond_A": 1.96, "bader_charge_e": -1.68}}}, "r²SCAN": {"a_A": 3.235, "c_A": 5.221}, "PBEsol": {"a_A": 3.232, "c_A": 5.218}, "LDA": {"a_A": 3.202, "c_A": 5.172}, "gap_eV": {"r²SCAN+rVV10": 2.37, "r²SCAN": 2.36, "PBEsol": 1.91, "LDA": 2.14, "HSE06": 3.23}}, "layered hexagonal (held flat)": {"r²SCAN+rVV10": {"a_A": 3.361, "c_A": 4.701, "c_over_a": 1.399, "mean_u": 0.5, "least_and_most_buckling_of_a_column_A": [0.0, 0.0], "volume_per_cation_site_A3": 22.99, "by_element": {"Ga": {"coordination": 3.6, "bond_A": 1.953, "bader_charge_e": 1.69}, "Er": {"coordination": 4.6, "bond_A": 2.214, "bader_charge_e": 1.94}, "N": {"coordination": 3.5, "bond_A": 1.963, "bader_charge_e": -1.71}}}, "r²SCAN": {"a_A": 3.361, "c_A": 4.747}, "PBEsol": {"a_A": 3.367, "c_A": 4.706}, "LDA": {"a_A": 3.338, "c_A": 4.656}, "gap_eV": {"r²SCAN+rVV10": 1.77, "r²SCAN": 1.74, "PBEsol": 1.31, "LDA": 1.56, "HSE06": 2.57}, "last_filled_and_first_empty_levels'_shifts_from_the_wurtzite_phase_eV": {"HSE06": [0.62, -0.04]}}, "rock salt": {"search": "PET-MAD relaxed 51 starts, of which 51 kept this phase, and r²SCAN+rVV10 refined 2.", "r²SCAN+rVV10": {"a_A": 4.277, "volume_per_cation_site_A3": 19.56, "by_element": {"Ga": {"coordination": 5.8, "bond_A": 2.116, "bader_charge_e": 1.73}, "Er": {"coordination": 6.0, "bond_A": 2.282, "bader_charge_e": 1.97}, "N": {"coordination": 5.8, "bond_A": 2.126, "bader_charge_e": -1.75}}}, "r²SCAN": {"a_A": 4.287}, "PBEsol": {"a_A": 4.284}, "LDA": {"a_A": 4.246}, "gap_eV": {"r²SCAN+rVV10": 1.12, "r²SCAN": 1.09, "PBEsol": 0.56, "LDA": 0.61, "HSE06": 1.85}, "last_filled_and_first_empty_levels'_shifts_from_the_wurtzite_phase_eV": {"HSE06": [0.37, -1.01]}}, "zinc blende": {"search": "PET-MAD relaxed 51 starts, of which 51 kept this phase, and r²SCAN+rVV10 refined 2.", "r²SCAN+rVV10": {"a_A": 4.547, "volume_per_cation_site_A3": 23.51, "by_element": {"Ga": {"coordination": 4.0, "bond_A": 1.952, "bader_charge_e": 1.64}, "Er": {"coordination": 4.0, "bond_A": 2.179, "bader_charge_e": 1.91}, "N": {"coordination": 3.9, "bond_A": 1.961, "bader_charge_e": -1.66}}}, "r²SCAN": {"a_A": 4.557}, "PBEsol": {"a_A": 4.554}, "LDA": {"a_A": 4.512}, "gap_eV": {"r²SCAN+rVV10": 2.24, "r²SCAN": 2.23, "PBEsol": 1.78, "LDA": 2.01, "HSE06": 3.09}, "last_filled_and_first_empty_levels'_shifts_from_the_wurtzite_phase_eV": {"HSE06": [-0.02, -0.15]}}}, "r²SCAN+rVV10_structure_of_the_wurtzite_phase": {"cell_A": [[9.684, 0.0, 0.0], [0.0, 11.182, 0.0], [0.0, 0.0, 10.417]], "fractional_positions": {"Ga": "0.9992 0.0020 0.0002; 0.1652 0.2504 0.9988; 0.0015 0.1669 0.2508; 0.1583 0.4148 0.2470; 0.9943 0.9997 0.5007; 0.1603 0.2516 0.5007; 0.9998 0.1672 0.7497; 0.1634 0.4184 0.7533; 0.9984 0.5006 0.9999; 0.1645 0.7495 0.0000; 0.0025 0.6672 0.2506; 0.1600 0.9155 0.2463; 0.9935 0.4983 0.5013; 0.1590 0.7535 0.5007; 0.0005 0.6654 0.7498; 0.1627 0.9161 0.7557; 0.3322 0.0002 0.0027; 0.5004 0.2471 0.0046; 0.3297 0.1717 0.2475; 0.5060 0.4083 0.2499; 0.5063 0.2449 0.4963; 0.3309 0.1611 0.7535; 0.3313 0.5015 0.0095; 0.4960 0.7525 0.9951; 0.3291 0.6776 0.2482; 0.5016 0.9200 0.2458; 0.5056 0.7535 0.5058; 0.3280 0.6702 0.7519; 0.5008 0.9171 0.7545; 0.6685 0.0004 0.9997; 0.8340 0.2489 0.0002; 0.6698 0.1640 0.2499; 0.8362 0.4106 0.2508; 0.6742 0.9976 0.4998; 0.8336 0.2488 0.4998; 0.6689 0.1599 0.7492; 0.8386 0.4156 0.7514; 0.6688 0.4960 0.0015; 0.8387 0.7532 0.9974; 0.8384 0.9207 0.2499; 0.6770 0.4992 0.5036; 0.8352 0.7505 0.5047; 0.6717 0.6699 0.7524; 0.8360 0.9175 0.7508", "Er": "0.3333 0.9997 0.4931; 0.5001 0.4124 0.7489; 0.3295 0.5037 0.4804; 0.6665 0.6687 0.2455", "N": "0.0005 0.0046 0.1868; 0.1641 0.2512 0.1853; 0.9982 0.1639 0.4396; 0.1420 0.4085 0.4311; 0.0003 0.0017 0.6896; 0.1673 0.2506 0.6907; 0.9998 0.1672 0.9375; 0.1663 0.4177 0.9430; 0.9965 0.5016 0.1871; 0.1632 0.7502 0.1863; 0.9978 0.6634 0.4399; 0.1447 0.9113 0.4312; 0.0002 0.4994 0.6897; 0.1630 0.7529 0.6897; 0.0005 0.6656 0.9370; 0.1648 0.9165 0.9437; 0.3300 0.0027 0.1952; 0.5012 0.2437 0.1907; 0.3308 0.1873 0.4320; 0.5223 0.4084 0.4399; 0.3301 0.9951 0.7040; 0.4997 0.2264 0.6818; 0.3326 0.1671 0.9421; 0.4966 0.4159 0.9585; 0.3334 0.5017 0.2040; 0.4828 0.7612 0.1782; 0.3332 0.6945 0.4340; 0.5223 0.9104 0.4312; 0.3171 0.5090 0.6903; 0.4999 0.7502 0.6950; 0.3307 0.6662 0.9404; 0.5006 0.9195 0.9412; 0.6699 0.9996 0.1867; 0.8358 0.2464 0.1885; 0.6716 0.1618 0.4374; 0.8343 0.4133 0.4384; 0.6692 0.9952 0.6889; 0.8325 0.2492 0.6888; 0.6670 0.1669 0.9383; 0.8345 0.4146 0.9387; 0.6705 0.4823 0.1857; 0.8522 0.7607 0.1825; 0.6688 0.6654 0.4556; 0.8348 0.9142 0.4385; 0.6851 0.5077 0.6895; 0.8373 0.7528 0.6926; 0.6676 0.6668 0.9451; 0.8343 0.9188 0.9377"}}, "run_times": ["one phase's search with PET-MAD, and its r²SCAN+rVV10 relaxations in our DFT code, 3 runs (96 atoms): 142 to 245 s each on 4 vCPUs (AMD EPYC).", "one phase's search with PET-MAD, and its r²SCAN+rVV10 relaxations in our DFT code, 3 runs (96 atoms): 106 to 195 s each on 8 vCPUs (AMD EPYC).", "one route's r²SCAN+rVV10 relaxations and elastic bands in our DFT code, with starts and steps from PET-MAD (96 atoms): 999 s on 4 vCPUs (AMD EPYC).", "r²SCAN+rVV10 single points in our DFT code, with a search for lower electronic states and Bader charges (96 atoms): 491 s on 16 vCPUs (AMD EPYC).", "the phases, bands and saddle relaxed again in r²SCAN, in our DFT code, with steps from PET-MAD (96 atoms): 777 s on 8 vCPUs (AMD EPYC).", "r²SCAN single points in our DFT code, with a search for lower electronic states (96 atoms): 220 s on 16 vCPUs (AMD EPYC).", "the phases, bands and saddle relaxed again in PBEsol, in our DFT code, with steps from PET-MAD (96 atoms): 434 s on 8 vCPUs (AMD EPYC).", "PBEsol single points in our DFT code, with a search for lower electronic states (96 atoms): 213 s on 16 vCPUs (AMD EPYC).", "the phases, bands and saddle relaxed again in LDA, in our DFT code, with steps from PET-MAD (96 atoms): 532 s on 8 vCPUs (AMD EPYC).", "LDA single points in our DFT code, with a search for lower electronic states (96 atoms): 211 s on 16 vCPUs (AMD EPYC).", "HSE06 single points in our DFT code, with a search for lower electronic states (96 atoms): 55 s on one H200."]}